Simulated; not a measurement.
{"material": "amorphous Si₆₀Ba₄₀ oxide", "nominal_atomic_percent": {"Ba": 15.38, "O": 61.54, "Si": 23.08}, "how_its_cells_were_made": "The learned potential PET-MAD-S 1.6 cooled 6 melts of about 100 atoms (starting temperature 3700 to 4400 K) at 81 to 96 K/ps, with its pressure corrected to DFT's, to 45% of their starting temperature, and then to 300 K in a few ps. VASP, in r²SCAN+rVV10 without spin, then relaxed each glass's atoms and volume at 0 K. Springs kept the hot anions from pairing. So fast a quench leaves more disorder than a real glass has, and the composition may really crystallise or unmix.", "cell": "Number 2 of 6. One cell's values scatter about the glass's.", "atoms_in_the_cell": {"Ba": 16, "O": 62, "Si": 23}, "structure": {"method": "A learned potential's quench, last relaxed in r²SCAN+rVV10 by our DFT code.", "cubic_cell_side_angstrom": 11.705, "positions_angstrom": {"Ba": [[4.55, 8.0, 9.77], [8.2, 9.17, 7.94], [8.03, 1.52, 7.14], [11.54, 2.05, 4.83], [10.19, 5.26, 7.2], [1.03, 10.98, 7.7], [8.15, 0.89, 2.47], [7.03, 7.6, 4.63], [3.12, 3.19, 6.44], [1.14, 7.66, 0.95], [5.16, 3.21, 10.05], [5.47, 4.19, 3.07], [2.88, 6.82, 5.02], [10.19, 5.35, 2.56], [9.59, 3.59, 10.96], [8.71, 8.27, 11.45]], "O": [[0.3, 4.81, 11.65], [5.5, 0.41, 9.68], [10.14, 2.49, 1.74], [8.09, 11.69, 9.43], [5.45, 11.7, 7.02], [10.06, 7.83, 1.96], [4.69, 7.61, 3.19], [6.46, 6.22, 10.6], [0.55, 3.26, 7.13], [3.86, 10.4, 8.2], [6.24, 6.03, 8.03], [7.83, 5.27, 3.76], [0.6, 1.54, 9.2], [5.23, 5.46, 5.6], [3.35, 0.79, 1.46], [6.68, 11.27, 0.12], [10.87, 9.93, 5.82], [2.74, 5.73, 7.63], [1.69, 10.5, 1.04], [9.24, 10.32, 1.39], [2.05, 10.73, 3.61], [3.69, 10.26, 5.54], [8.61, 6.73, 9.08], [6.02, 8.81, 1.09], [2.9, 4.17, 3.8], [7.61, 4.2, 9.39], [4.16, 10.42, 0.02], [9.9, 0.26, 4.3], [2.0, 0.64, 5.75], [11.26, 8.27, 10.61], [0.85, 3.21, 2.39], [10.07, 2.98, 8.59], [0.55, 7.55, 5.82], [6.48, 3.95, 0.42], [5.67, 1.84, 2.25], [1.83, 7.89, 9.13], [3.77, 7.55, 0.59], [11.15, 8.62, 7.98], [7.49, 2.69, 4.52], [8.51, 5.71, 0.48], [0.33, 1.81, 0.05], [1.13, 5.86, 2.83], [5.3, 10.97, 2.35], [8.3, 10.77, 6.03], [5.5, 3.5, 7.45], [2.5, 5.61, 10.3], [6.06, 6.31, 1.46], [9.82, 4.0, 4.95], [9.52, 7.65, 6.12], [10.89, 0.96, 7.13], [6.51, 9.59, 9.88], [0.24, 6.17, 8.92], [2.33, 0.39, 10.76], [3.99, 0.78, 4.05], [2.28, 3.1, 10.66], [0.38, 0.7, 2.39], [7.66, 4.63, 6.33], [11.56, 9.76, 2.69], [3.47, 1.44, 8.38], [5.68, 8.91, 6.73], [2.69, 4.57, 1.09], [9.16, 9.47, 3.89]], "Si": [[6.79, 11.16, 10.15], [9.95, 9.36, 2.44], [4.99, 7.56, 1.62], [6.08, 4.86, 6.83], [1.83, 4.53, 11.39], [11.67, 2.08, 1.61], [1.9, 6.19, 8.87], [4.61, 0.75, 2.55], [11.35, 2.25, 7.99], [2.91, 11.49, 4.77], [1.41, 1.73, 10.56], [9.54, 10.61, 5.05], [4.5, 0.26, 8.39], [7.35, 5.76, 9.24], [0.94, 10.9, 2.46], [2.9, 11.38, 0.39], [10.96, 8.34, 6.26], [0.13, 7.82, 9.22], [6.93, 5.47, 0.34], [5.58, 10.34, 0.88], [4.78, 10.19, 6.76], [8.2, 4.09, 4.82], [1.92, 4.49, 2.58]]}}, "density": {"method": "The volume that VASP's r²SCAN+rVV10 gave after the learned potential's quench.", "known_error": "It was 4% from the measured density (root mean square) in 45 oxide glasses and dense films.", "g_per_cm3": 3.97}, "thermal_conductivity": {"method": "Calculated by the harmonic theory of Allen and Feldman, in r²SCAN+rVV10 without spin, by our plane-wave PAW DFT code. That relaxed the cell's atoms again at its volume, to 0.003 eV/Å, and found its force constants by perturbation theory, at 500 eV and Γ. They were interpolated to 4×4×4 wavevectors, with the long-ranged forces of the Born charges. A mode's diffusivity sums its couplings to the others by the heat flux, and we gave that sum's delta function a Gaussian's standard deviation of 1.2 meV, which is four spacings of the lower half of the modes. The modes have Bose–Einstein statistics, and the structure is frozen at every temperature. Anharmonicity, the long free paths of sound waves, any electrons' heat and a film's interfaces are left out.", "known_error": "It usually reads low, and it failed its check on films. For about 55 bulk oxide glasses at room temperature, it gave a median 0.8 of the measured value, and 0.65 to 1.1 for eight in ten. About a quarter of those were measured as diffusivities, which we multiplied by our own heat capacities. For 19 oxide and nitride films the median was 0.8 too, but that range was 0.5 to 1.6, and it predicted the changes between one laboratory's films no better than assuming none. In–Zn and In–Ga–Zn oxides read 0.45 to 0.75, and no oxide of Hf or Zr could be checked. Other temperatures are nearly unchecked, and the cold values can be much lower still, as Si₃N₄'s was at 100 K.", "at_300_k_w_per_m_k": 0.462, "along_x_y_and_z_at_300_k_w_per_m_k": [0.398, 0.415, 0.573], "by_temperature_w_per_m_k": {"100 K": 0.291, "150 K": 0.36, "200 K": 0.405, "250 K": 0.438, "300 K": 0.462, "400 K": 0.496, "500 K": 0.517, "600 K": 0.531}}, "dielectric_response": {"method": "Perturbation theory in r²SCAN+rVV10 by our DFT code, on a shifted 2×2×2 mesh, with the ions' part from the harmonic modes at Γ. One soft mode can dominate that part in a cell.", "known_error": "These weren't themselves checked against measurements. In 356 oxide cells both constants were a median 2% above those of a method in VASP, whose static constant erred by about 25% against measured oxides. That one was 1.6 to 1.8 times too high for five of nine films with much La or Zr, and only 0.4 to 0.6 of the four highest measured constants, those of Nb₂O₅, SrTa₂O₆, LaLuO₃ and a bismuth borate.", "electronic_dielectric_constant": 2.73, "static_dielectric_constant": 9.43, "mean_born_charges_e": {"Ba": 2.64, "O": -1.8, "Si": 3.02}}, "run_times": ["r²SCAN+rVV10 relaxation, perturbation theory with a field and Allen–Feldman sums in our DFT code (101 atoms): 580 s on 16 vCPUs (AMD EPYC)."]}